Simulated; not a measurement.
{"formula": "Mg2Au3Zn", "space_group": "P4/mmm", "property": "surface energy and work function", "of": {"face": "(1 1 0)", "termination": "Mg2Au3Zn, with Mg2Au3Zn at 2.29 Å beneath it as cut"}, "method": {"name": "r²SCAN on a slab", "program": "dft", "known_error": "In our r²SCAN tests, work functions were 0.2 eV too low on average and up to 0.7 (37 faces of 16 crystals), and five elements' mean surface energies within 21% of measurement; compounds' are untested."}, "notes": ["The surface stress is rough: in our test on one face of a metal, it went from 0.8 to 1.9 N/m with the mesh and the thickness.", "The cut breaks 18.1 Mg–Au (2.82 to 2.83 Å), 13.6 Au–Au (3.23 Å), 9.1 Au–Zn (2.74 Å) and 9.1 Mg–Mg (3.23 Å) bonds per nm², for the two new faces together.", "The slab is bare and stoichiometric. A learned potential (PET-OMat) chose its cut and starting positions, from which r²SCAN relaxed it. A reconstruction may have been missed, and no other thickness was tried.", "The values leave out spin–orbit coupling."], "values": {"surface_energy_J_per_m2": 0.88, "work_function_eV": 4.3, "tensile_surface_stress_averaged_over_directions_N_per_m": 2.0, "outer_atoms_move_out_from_slab_middle_A": {"Au": -0.09, "Mg": 0.07, "Zn": 0.06}}, "structure": {"cell": {"a": 3.234, "c": 9.658}, "sites": [["Mg", "2g", 0, 0, 0.1722], ["Au", "1c", 0.5, 0.5, 0], ["Au", "2h", 0.5, 0.5, 0.3436], ["Zn", "1b", 0, 0, 0.5]], "relaxed_in": "r²SCAN", "starting_structure": "a calculated one from the Alexandria database", "slab": {"atoms": 30, "thickness_A": 11.4, "surface_cell": {"a": 4.57, "b": 9.66, "gamma": 90.0}}}, "ground_state": {"method": "r²SCAN", "program": "dft", "energy_above_hull_meV_per_atom": 3, "magnetic_order": "none"}, "run_times": {"this_property": ["The learned potential PET-OMat, first guess at the structure, which DFT may not use (6 atoms): 8 s on 4 vCPUs (AMD EPYC).", "The learned potential PET-OMat, screening and relaxations of candidate slabs, 3 runs (at most 112 atoms): from 25 s (1 face) to 4.5 min (14 faces) on 16 vCPUs (AMD EPYC), summing to 5.8 min.", "r²SCAN relaxation in a fixed cell, 6 runs (cell with vacuum): from 10 s (24 atoms, 64 k-points, 4 steps) to 1.7 min (60 atoms, 24 k-points, 6 steps) on 16 vCPUs, summing to 6.2 min.", "r²SCAN single point, 7 runs: from 21 s (12 atoms, 1,008 k-points) to 3.0 min (60 atoms, 54 k-points, cell with vacuum) on 16 vCPUs (Intel Xeon), summing to 8.7 min.", "r²SCAN single point, 4 runs: from 27 s (6 atoms, 2,023 k-points) to 85 s (6 atoms, 2,088 k-points) on 4 vCPUs (Intel Xeon), summing to 3.7 min.", "Together these used 5.8 vCPU-hours.", "These runs were for 6 cuts of its faces together."]}}